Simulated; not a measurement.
{"material": "WB on AlN(10-10)", "family": "contacts to nitride semiconductors", "design": {"semiconductor": "AlN", "face": "(10-10)", "contact": "WB"}, "name": "WB on AlN(10-10)", "semiconductor": "AlN", "semiconductor_face": "(10-10)", "contact": "WB", "contact_structure": "relaxed from COD 9008954", "contact_space_group": "I4_1/amd", "spin": "none, so any magnetic order is left out", "terminating_element": null, "segregated_element": null, "method": "Periodic cells of alternating semiconductor and contact, each with two interfaces and its own orientation of the contact, which takes the strain. The learned potential PET-MAD chose each cell's endings and arrangement. Our DFT code then relaxed all but the semiconductor's middle in r²SCAN (PAW, 480 eV). A barrier joins r²SCAN's Fermi level to the bulk's HSE06 band edges through the electrostatic potential in that middle, with spin–orbit coupling in the valence edge. It and the interface energy are means of the cell's two interfaces. The interface energy is against the bulk semiconductor and the strained contact, whose strain energy is the learned potential's, at the chemical potentials given, which are in the middle of any range that is left free, and against the pure element for any added atoms. That with no reservoir has each cell at the potentials that favour it least, of those that the two crystals allow. A relaxation has settled once its forces are under 0.12 eV/Å and the next step promises under 0.03 eV, or once they are under 0.35 eV/Å and two steps have gained under 0.03 eV.", "check_against_measurements": {"summary": "This method failed its comparison with measurements on such contacts. Against published electron barriers of 13 contacts on GaN and AlN, it was 1.16 eV off (root mean square), though studies of n-type and p-type layers differ by more than that among themselves. Within one study, the difference between two contacts was 1.00 eV off, which is worse than the 0.42 eV of predicting none. AlGaN₂, BN, most compounds and interface energies are unchecked. That comparison came before the search was made to favour stoichiometric faces, and a rerun of most of its cases was still worse than predicting none. The calculated gaps of GaN and AlN are 3.15 and 5.61 eV, against a measured 3.43 (Liu et al., MRS Proceedings) and 6.02 (Physical Review B 82, 075208, 2010). So these values are this method's, and aren't known to be a real contact's.", "properties": {}}, "notes": ["with one cell, the barrier is that of the arrangement found, and another search could give a different one", "every interface is clean and at 0 K; the search lets the outer 3 to 4 Å of each crystal mix, which for a reactive metal can take up most or all of the contact, as that may be only 11 Å thick", "the search is short and can miss the lowest arrangement, and the barriers have no image lowering or band bending", "the k-mesh is shifted to leave out the zone's centre, so states at a band's very edge aren't sampled; a negative barrier means that the Fermi level lies in the band, and its size is rough", "VASP supplied the band edges' small steps from the k-mesh to the true extrema, and the spin–orbit shift", "in choosing the cells, any more or less N than a stoichiometric face has was priced at whichever end of the semiconductor's range of chemical potentials favours it least"], "electron_barrier_eV": 2.72, "hole_barrier_eV": 2.89, "hse06_band_gap_eV": 5.61, "interface_energy_J_per_m2": 2.57, "interface_energy_with_no_reservoir_J_per_m2": 2.96, "values_are": "means over the cells", "cells_without_a_result": 0, "barrier_standard_error_eV": 0.27, "barrier_standard_error_is": "from the 0.27 eV by which such a contact's cells usually scatter", "chemical_potentials_against_the_elements_eV": {"Al": -1.63, "N": -1.63, "W": -0.38, "B": -0.38}, "cells": [{"contact_face": "(001)", "contact_strains_percent": [6.0, -0.7], "area_angstrom2": 61.8, "formula": "Al72B56N72W48", "electron_barrier_eV": 2.72, "hole_barrier_eV": 2.89, "interface_energy_J_per_m2": 2.57, "k_mesh": [4, 4, 1], "largest_force_eV_per_angstrom": 0.112, "relaxation_settled": true, "thickest_mixed_layer_angstrom": 0.0, "contact_atoms": 104, "contact_atoms_over_3.6_angstrom_from_the_semiconductors": 72, "structure_from_the_learned_potential": {"lattice_angstrom": [[6.212, 0.0, 0.0], [0.0, 9.947, 0.0], [-3.103, -2.472, 42.451]], "species": ["W", "W", "W", "W", "W", "W", "B", "B", "B", "B", "B", "B", "B", "B", "B", "B", "Al", "Al", "N", "N", "Al", "Al", "N", "N", "N", "N", "Al", "Al", "N", "N", "Al", "Al", "Al", "Al", "N", "N", "Al", "Al", "N", "N", "N", "N", "N", "N", "Al", "Al", "Al", "Al", "Al", "N", "Al", "N", "Al", "N", "Al", "N", "Al", "N", "Al", "N", "Al", "N", "Al", "N", "Al", "N", "Al", "N", "Al", "N", "Al", "N", "Al", "N", "Al", "N", "Al", "N", "Al", "N", "Al", "N", "Al", "N", "Al", "N", "Al", "N", "Al", "N", "Al", "N", "Al", "N", "Al", "N", "Al", "N", "Al", "N", "Al", "N", "Al", "N", "Al", "N", "Al", "N", "Al", "N", "Al", "N", "Al", "N", "Al", "N", "Al", "N", "Al", "N", "Al", "N", "Al", "N", "Al", "N", "Al", "N", "Al", "Al", "Al", "Al", "N", "N", "N", "N", "N", "N", "Al", "Al", "N", "N", "Al", "Al", "Al", "Al", "N", "N", "Al", "Al", "N", "N", "N", "N", "Al", "Al", "N", "N", "Al", "Al", "B", "B", "B", "B", "B", "B", "B", "B", "B", "B", "W", "W", "W", "W", "W", "W", "W", "W", "W", "W", "W", "W", "B", "B", "B", "B", "B", "B", "B", "B", "B", "B", "B", "B", "W", "W", "W", "W", "W", "W", "W", "W", "W", "W", "W", "W", "B", "B", "B", "B", "B", "B", "B", "B", "B", "B", "B", "B", "W", "W", "W", "W", "W", "W", "W", "W", "W", "W", "W", "W", "B", "B", "B", "B", "B", "B", "B", "B", "B", "B", "B", "B", "W", "W", "W", "W", "W", "W"], "cartesian_positions_angstrom": [[0.004, 3.76, -14.182], [3.11, 3.76, -14.182], [3.111, 6.834, -14.157], [0.005, 6.833, -14.157], [3.107, 0.393, -13.924], [0.001, 0.394, -13.924], [4.66, 8.533, -13.531], [1.554, 8.533, -13.531], [4.662, 5.297, -13.624], [1.556, 5.297, -13.624], [1.554, 2.116, -13.508], [4.659, 2.116, -13.508], [-0.0, 8.397, -12.567], [3.106, 8.397, -12.567], [3.106, 2.248, -12.508], [-0.0, 2.248, -12.507], [3.103, 4.933, -11.425], [6.209, 4.933, -11.425], [3.106, 2.994, -11.179], [6.211, 2.994, -11.179], [3.104, 0.132, -11.129], [6.21, 0.132, -11.129], [-0.002, 8.18, -11.091], [3.104, 8.18, -11.091], [1.55, 5.541, -10.464], [4.656, 5.542, -10.464], [4.657, 7.46, -10.316], [1.551, 7.46, -10.316], [4.657, 0.631, -10.253], [1.551, 0.631, -10.253], [1.552, 2.493, -10.234], [4.658, 2.493, -10.234], [4.657, 4.998, -8.565], [1.552, 4.998, -8.565], [4.658, 8.028, -8.525], [1.552, 8.028, -8.525], [4.658, 9.933, -8.476], [1.552, 9.933, -8.476], [1.552, 3.109, -8.5], [4.658, 3.109, -8.5], [3.104, 5.57, -7.665], [6.21, 5.57, -7.665], [3.105, 0.597, -7.61], [6.21, 0.597, -7.61], [6.211, 7.461, -7.616], [3.105, 7.461, -7.616], [-0.001, 2.502, -7.6], [3.105, 2.502, -7.6], [3.106, 0.01, -5.812], [3.106, 8.057, -5.835], [3.106, 4.99, -5.834], [3.106, 3.092, -5.828], [6.212, 0.01, -5.812], [6.212, 8.057, -5.835], [6.212, 4.99, -5.834], [6.212, 3.092, -5.828], [1.553, 7.475, -4.931], [1.553, 5.576, -4.931], [1.553, 2.501, -4.931], [1.553, 0.602, -4.931], [4.659, 7.475, -4.931], [4.659, 5.576, -4.931], [4.659, 2.501, -4.931], [4.659, 0.602, -4.931], [4.659, 0.014, -3.138], [4.659, 8.062, -3.138], [4.659, 4.988, -3.138], [4.659, 3.089, -3.138], [1.553, 0.014, -3.138], [1.553, 8.062, -3.138], [1.553, 4.988, -3.138], [1.553, 3.089, -3.138], [3.106, 7.475, -2.242], [3.106, 5.576, -2.242], [3.106, 2.501, -2.242], [3.106, 0.602, -2.242], [6.212, 7.475, -2.242], [6.212, 5.576, -2.242], [6.212, 2.501, -2.242], [6.212, 0.602, -2.242], [6.212, 0.014, -0.448], [6.212, 8.062, -0.448], [6.212, 4.988, -0.448], [6.212, 3.089, -0.448], [3.106, 0.014, -0.448], [3.106, 8.062, -0.448], [3.106, 4.988, -0.448], [3.106, 3.089, -0.448], [4.659, 7.475, 0.448], [4.659, 5.576, 0.448], [4.659, 2.501, 0.448], [4.659, 0.602, 0.448], [1.553, 7.475, 0.448], [1.553, 5.576, 0.448], [1.553, 2.501, 0.448], [1.553, 0.602, 0.448], [1.553, 0.014, 2.242], [1.553, 8.062, 2.242], [1.553, 4.988, 2.242], [1.553, 3.089, 2.242], [4.659, 0.014, 2.242], [4.659, 8.062, 2.242], [4.659, 4.988, 2.242], [4.659, 3.089, 2.242], [6.212, 7.475, 3.138], [6.212, 5.576, 3.138], [6.212, 2.501, 3.138], [6.212, 0.602, 3.138], [3.106, 7.475, 3.138], [3.106, 5.576, 3.138], [3.106, 2.501, 3.138], [3.106, 0.602, 3.138], [3.106, 0.014, 4.931], [3.106, 8.062, 4.931], [3.106, 4.988, 4.931], [3.106, 3.089, 4.931], [6.212, 0.014, 4.931], [6.212, 8.062, 4.931], [6.212, 4.988, 4.931], [6.212, 3.089, 4.931], [1.553, 7.472, 5.812], [1.553, 5.572, 5.835], [1.553, 2.504, 5.835], [1.553, 0.607, 5.828], [4.659, 7.472, 5.812], [4.659, 5.572, 5.835], [4.659, 2.504, 5.834], [4.659, 0.607, 5.828], [4.66, 9.964, 7.599], [1.554, 9.964, 7.599], [4.66, 4.976, 7.617], [1.554, 4.976, 7.616], [1.554, 8.059, 7.609], [4.66, 8.059, 7.61], [1.555, 3.086, 7.666], [4.66, 3.086, 7.666], [0.001, 0.626, 8.498], [3.107, 0.626, 8.498], [0.001, 7.448, 8.477], [3.107, 7.448, 8.477], [3.106, 5.544, 8.525], [6.212, 5.544, 8.525], [3.108, 2.514, 8.566], [0.002, 2.514, 8.566], [3.108, 9.955, 10.23], [0.002, 9.955, 10.23], [0.002, 8.094, 10.253], [3.108, 8.094, 10.253], [6.214, 4.978, 10.318], [3.108, 4.978, 10.318], [3.108, 3.058, 10.467], [6.214, 3.058, 10.467], [4.66, 5.697, 11.094], [1.555, 5.697, 11.094], [1.554, 7.6, 11.132], [4.66, 7.6, 11.132], [1.554, 0.508, 11.175], [4.66, 0.508, 11.174], [1.556, 2.446, 11.426], [4.662, 2.446, 11.426], [1.556, 9.723, 12.51], [4.662, 9.723, 12.51], [4.661, 5.922, 12.57], [1.555, 5.922, 12.57], [3.109, 9.594, 13.511], [0.003, 9.594, 13.511], [3.111, 2.825, 13.628], [0.005, 2.825, 13.628], [3.11, 6.061, 13.535], [0.004, 6.061, 13.535], [4.665, 7.868, 13.925], [1.559, 7.868, 13.925], [1.56, 4.363, 14.161], [4.666, 4.363, 14.161], [4.665, 1.29, 14.186], [1.559, 1.29, 14.186], [3.111, 6.188, 15.833], [3.11, 2.832, 16.006], [3.112, 9.427, 15.838], [0.006, 6.188, 15.833], [0.004, 2.832, 16.006], [0.006, 9.427, 15.838], [1.558, 7.804, 16.469], [1.558, 4.524, 16.542], [1.558, 1.144, 16.56], [4.664, 7.804, 16.469], [4.664, 4.524, 16.542], [4.663, 1.144, 16.56], [1.559, 6.171, 17.558], [1.558, 2.828, 17.7], [1.559, 9.435, 17.567], [4.665, 6.171, 17.558], [4.664, 2.828, 17.7], [4.665, 9.435, 17.567], [3.113, 7.8, 18.252], [3.112, 4.567, 18.282], [3.113, 1.088, 18.289], [0.007, 7.8, 18.252], [0.007, 4.567, 18.282], [0.007, 1.088, 18.289], [1.557, 9.429, 20.034], [1.557, 6.173, 20.033], [1.557, 2.833, 20.036], [4.663, 9.429, 20.034], [4.663, 6.173, 20.033], [4.663, 2.833, 20.036], [0.004, 7.8, 20.701], [0.005, 4.498, 20.706], [0.004, 1.162, 20.709], [3.11, 7.8, 20.701], [3.11, 4.498, 20.706], [3.11, 1.162, 20.709], [1.558, 7.801, 21.751], [1.558, 4.498, 21.747], [1.558, 1.163, 21.746], [4.664, 7.801, 21.751], [4.664, 4.498, 21.747], [4.664, 1.163, 21.746], [0.004, 9.428, 22.421], [0.004, 6.174, 22.422], [0.005, 2.835, 22.418], [3.11, 9.428, 22.421], [3.11, 6.174, 22.422], [3.111, 2.835, 22.418], [1.56, 7.803, 24.203], [1.559, 4.568, 24.175], [1.56, 1.093, 24.166], [4.666, 7.803, 24.203], [4.665, 4.568, 24.175], [4.665, 1.093, 24.166], [0.006, 9.436, 24.885], [0.006, 6.171, 24.896], [0.005, 2.828, 24.754], [3.112, 9.436, 24.885], [3.112, 6.171, 24.896], [3.111, 2.828, 24.754], [0.006, 7.805, 25.982], [0.006, 4.524, 25.911], [0.006, 1.145, 25.893], [3.112, 7.805, 25.982], [3.112, 4.524, 25.911], [3.112, 1.145, 25.893], [1.56, 9.426, 26.615], [1.56, 6.188, 26.622], [1.559, 2.831, 26.45], [4.666, 9.426, 26.615], [4.666, 6.188, 26.622], [4.665, 2.831, 26.45]]}, "structure_relaxed_in_r2scan": {"lattice_angstrom": [[6.212, 0.0, 0.0], [0.0, 9.947, 0.0], [-3.104, -2.491, 42.469]], "species": ["W", "W", "W", "W", "W", "W", "B", "B", "B", "B", "B", "B", "B", "B", "B", "B", "Al", "Al", "N", "N", "Al", "Al", "N", "N", "N", "N", "Al", "Al", "N", "N", "Al", "Al", "Al", "Al", "N", "N", "Al", "Al", "N", "N", "N", "N", "N", "N", "Al", "Al", "Al", "Al", "Al", "N", "Al", "N", "Al", "N", "Al", "N", "Al", "N", "Al", "N", "Al", "N", "Al", "N", "Al", "N", "Al", "N", "Al", "N", "Al", "N", "Al", "N", "Al", "N", "Al", "N", "Al", "N", "Al", "N", "Al", "N", "Al", "N", "Al", "N", "Al", "N", "Al", "N", "Al", "N", "Al", "N", "Al", "N", "Al", "N", "Al", "N", "Al", "N", "Al", "N", "Al", "N", "Al", "N", "Al", "N", "Al", "N", "Al", "N", "Al", "N", "Al", "N", "Al", "N", "Al", "N", "Al", "N", "Al", "N", "Al", "Al", "Al", "Al", "N", "N", "N", "N", "N", "N", "Al", "Al", "N", "N", "Al", "Al", "Al", "Al", "N", "N", "Al", "Al", "N", "N", "N", "N", "Al", "Al", "N", "N", "Al", "Al", "B", "B", "B", "B", "B", "B", "B", "B", "B", "B", "W", "W", "W", "W", "W", "W", "W", "W", "W", "W", "W", "W", "B", "B", "B", "B", "B", "B", "B", "B", "B", "B", "B", "B", "W", "W", "W", "W", "W", "W", "W", "W", "W", "W", "W", "W", "B", "B", "B", "B", "B", "B", "B", "B", "B", "B", "B", "B", "W", "W", "W", "W", "W", "W", "W", "W", "W", "W", "W", "W", "B", "B", "B", "B", "B", "B", "B", "B", "B", "B", "B", "B", "W", "W", "W", "W", "W", "W"], "cartesian_positions_angstrom": [[0.0, 3.754, -14.174], [3.106, 3.754, -14.174], [3.106, 6.832, -14.148], [0.0, 6.832, -14.148], [3.106, 0.501, -13.895], [0.0, 0.501, -13.894], [4.659, 8.59, -13.564], [1.553, 8.59, -13.564], [4.659, 5.296, -13.618], [1.553, 5.296, -13.618], [1.553, 2.148, -13.47], [4.659, 2.148, -13.47], [0.0, 8.391, -12.6], [3.106, 8.391, -12.6], [3.106, 2.353, -12.473], [0.0, 2.353, -12.473], [3.106, 4.921, -11.439], [6.212, 4.921, -11.439], [3.106, 2.998, -11.1], [6.212, 2.998, -11.1], [3.106, 0.149, -11.154], [6.212, 0.149, -11.154], [0.0, 8.196, -11.103], [3.106, 8.196, -11.103], [1.553, 5.552, -10.453], [4.659, 5.552, -10.453], [4.659, 7.466, -10.353], [1.553, 7.466, -10.353], [4.659, 0.636, -10.242], [1.553, 0.636, -10.242], [1.553, 2.487, -10.209], [4.659, 2.487, -10.209], [4.659, 5.007, -8.589], [1.553, 5.007, -8.589], [4.659, 8.033, -8.531], [1.553, 8.033, -8.531], [4.659, 9.932, -8.496], [1.553, 9.932, -8.496], [1.553, 3.116, -8.47], [4.659, 3.116, -8.47], [3.106, 5.574, -7.663], [6.212, 5.574, -7.663], [3.106, 0.598, -7.606], [6.212, 0.598, -7.606], [6.212, 7.464, -7.633], [3.106, 7.464, -7.633], [0.0, 2.506, -7.596], [3.106, 2.506, -7.596], [3.106, 0.008, -5.823], [3.106, 8.057, -5.833], [3.106, 4.993, -5.85], [3.106, 3.094, -5.815], [6.212, 0.008, -5.823], [6.212, 8.057, -5.833], [6.212, 4.993, -5.85], [6.212, 3.094, -5.815], [1.553, 7.475, -4.931], [1.553, 5.576, -4.931], [1.553, 2.501, -4.931], [1.553, 0.602, -4.931], [4.659, 7.475, -4.931], [4.659, 5.576, -4.931], [4.659, 2.501, -4.931], [4.659, 0.602, -4.931], [4.659, 0.014, -3.138], [4.659, 8.062, -3.138], [4.659, 4.988, -3.138], [4.659, 3.089, -3.138], [1.553, 0.014, -3.138], [1.553, 8.062, -3.138], [1.553, 4.988, -3.138], [1.553, 3.089, -3.138], [3.106, 7.475, -2.242], [3.106, 5.576, -2.242], [3.106, 2.501, -2.242], [3.106, 0.602, -2.242], [6.212, 7.475, -2.242], [6.212, 5.576, -2.242], [6.212, 2.501, -2.242], [6.212, 0.602, -2.242], [6.212, 0.014, -0.448], [6.212, 8.062, -0.448], [6.212, 4.988, -0.448], [6.212, 3.089, -0.448], [3.106, 0.014, -0.448], [3.106, 8.062, -0.448], [3.106, 4.988, -0.448], [3.106, 3.089, -0.448], [4.659, 7.475, 0.448], [4.659, 5.576, 0.448], [4.659, 2.501, 0.448], [4.659, 0.602, 0.448], [1.553, 7.475, 0.448], [1.553, 5.576, 0.448], [1.553, 2.501, 0.448], [1.553, 0.602, 0.448], [1.553, 0.014, 2.242], [1.553, 8.062, 2.242], [1.553, 4.988, 2.242], [1.553, 3.089, 2.242], [4.659, 0.014, 2.242], [4.659, 8.062, 2.242], [4.659, 4.988, 2.242], [4.659, 3.089, 2.242], [6.212, 7.475, 3.138], [6.212, 5.576, 3.138], [6.212, 2.501, 3.138], [6.212, 0.602, 3.138], [3.106, 7.475, 3.138], [3.106, 5.576, 3.138], [3.106, 2.501, 3.138], [3.106, 0.602, 3.138], [3.106, 0.014, 4.931], [3.106, 8.062, 4.931], [3.106, 4.988, 4.931], [3.106, 3.089, 4.931], [6.212, 0.014, 4.931], [6.212, 8.062, 4.931], [6.212, 4.988, 4.931], [6.212, 3.089, 4.931], [1.553, 7.469, 5.822], [1.553, 5.57, 5.832], [1.553, 2.506, 5.849], [1.553, 0.607, 5.814], [4.659, 7.469, 5.822], [4.659, 5.57, 5.832], [4.659, 2.506, 5.849], [4.659, 0.607, 5.814], [4.659, 9.966, 7.596], [1.554, 9.966, 7.596], [4.659, 4.977, 7.633], [1.553, 4.977, 7.633], [1.554, 8.058, 7.606], [4.659, 8.058, 7.606], [1.553, 3.088, 7.662], [4.659, 3.088, 7.662], [0.001, 0.63, 8.469], [3.106, 0.63, 8.469], [0.001, 7.446, 8.496], [3.106, 7.446, 8.496], [3.106, 5.547, 8.53], [6.212, 5.547, 8.53], [3.106, 2.52, 8.589], [0.0, 2.52, 8.589], [3.107, 9.948, 10.208], [0.001, 9.948, 10.208], [0.001, 8.096, 10.242], [3.107, 8.096, 10.242], [6.213, 4.98, 10.352], [3.107, 4.98, 10.352], [3.107, 3.066, 10.453], [6.212, 3.066, 10.453], [4.66, 5.71, 11.103], [1.554, 5.71, 11.103], [1.554, 7.609, 11.154], [4.66, 7.609, 11.154], [1.554, 0.511, 11.099], [4.66, 0.511, 11.099], [1.554, 2.433, 11.438], [4.66, 2.433, 11.438], [1.554, 9.814, 12.471], [4.66, 9.814, 12.471], [4.661, 5.906, 12.6], [1.555, 5.906, 12.6], [3.108, 9.609, 13.47], [0.002, 9.609, 13.47], [3.108, 2.81, 13.617], [0.002, 2.81, 13.617], [3.108, 6.104, 13.563], [0.002, 6.104, 13.563], [4.661, 7.963, 13.894], [1.555, 7.963, 13.894], [1.555, 4.345, 14.148], [4.661, 4.345, 14.148], [4.661, 1.268, 14.173], [1.555, 1.268, 14.173], [3.108, 6.191, 15.851], [3.108, 2.844, 16.0], [3.108, 9.448, 15.855], [0.002, 6.191, 15.851], [0.002, 2.844, 16.0], [0.002, 9.448, 15.855], [1.555, 7.814, 16.502], [1.555, 4.532, 16.52], [1.555, 1.16, 16.566], [4.661, 7.814, 16.502], [4.661, 4.532, 16.52], [4.661, 1.16, 16.566], [1.555, 6.174, 17.556], [1.555, 2.818, 17.684], [1.555, 9.436, 17.568], [4.661, 6.174, 17.556], [4.661, 2.818, 17.684], [4.661, 9.436, 17.568], [3.108, 7.81, 18.28], [3.108, 4.531, 18.279], [3.108, 1.122, 18.299], [0.002, 7.81, 18.28], [0.002, 4.531, 18.279], [0.002, 1.122, 18.299], [1.556, 9.445, 20.035], [1.556, 6.149, 20.026], [1.555, 2.837, 20.038], [4.661, 9.445, 20.035], [4.661, 6.149, 20.026], [4.661, 2.837, 20.038], [0.002, 7.797, 20.717], [0.002, 4.493, 20.71], [0.002, 1.167, 20.715], [3.108, 7.797, 20.717], [3.108, 4.493, 20.71], [3.108, 1.167, 20.715], [1.556, 7.797, 21.756], [1.556, 4.493, 21.757], [1.556, 1.168, 21.751], [4.661, 7.797, 21.756], [4.661, 4.493, 21.757], [4.661, 1.168, 21.751], [0.003, 9.449, 22.434], [0.003, 6.145, 22.442], [0.003, 2.836, 22.43], [3.108, 9.448, 22.434], [3.109, 6.145, 22.442], [3.108, 2.836, 22.43], [1.555, 7.807, 24.188], [1.556, 4.53, 24.189], [1.556, 1.121, 24.17], [4.661, 7.807, 24.188], [4.662, 4.53, 24.189], [4.661, 1.121, 24.17], [0.003, 9.434, 24.9], [0.003, 6.172, 24.913], [0.003, 2.817, 24.784], [3.108, 9.434, 24.9], [3.108, 6.172, 24.913], [3.109, 2.817, 24.784], [0.003, 7.811, 25.966], [0.003, 4.529, 25.948], [0.003, 1.157, 25.902], [3.109, 7.811, 25.966], [3.109, 4.529, 25.948], [3.109, 1.157, 25.902], [1.556, 9.445, 26.613], [1.556, 6.188, 26.617], [1.556, 2.841, 26.468], [4.662, 9.445, 26.613], [4.662, 6.188, 26.617], [4.662, 2.841, 26.468]]}}], "notes_on_the_results": {"notes": ["the search could add or remove atoms at the chemical potentials given, as if from a reservoir, and the interface energy includes what that gained; had the two crystals been their only source, with pure elements left over, the same cells would give 2.96 J/m², or less if those elements reacted in turn"]}, "run_times": ["structure search with the learned potential PET-MAD (248 atoms): 1,097 s on 16 vCPUs (Intel Xeon).", "r²SCAN relaxation in our DFT code (248 atoms): 236 s on 16 vCPUs (AMD EPYC).", "r²SCAN single point in our DFT code (248 atoms): 888 s on 16 vCPUs (AMD EPYC)."]}